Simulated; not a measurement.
{"material": "Hf₅Ga₃ on 6H-SiC(000-1)", "family": "contacts to silicon carbide", "design": {"semiconductor": "6H-SiC", "face": "(000-1)", "contact": "Hf5Ga3"}, "name": "Hf₅Ga₃ on 6H-SiC(000-1)", "semiconductor": "6H-SiC", "semiconductor_face": "(000-1)", "contact": "Hf5Ga3", "contact_structure": "relaxed from COD 1523286", "contact_space_group": "P6_3/mcm", "spin": "none, so any magnetic order is left out", "terminating_element": null, "segregated_element": null, "method": "Periodic cells of alternating semiconductor and contact, each with two interfaces and its own orientation of the contact, which takes the strain. The learned potential PET-MAD chose each cell's endings and arrangement. Our DFT code then relaxed all but the semiconductor's middle in r²SCAN (PAW, 480 eV). A barrier joins r²SCAN's Fermi level to the bulk's HSE06 band edges through the electrostatic potential in that middle, with spin–orbit coupling in the valence edge. It is the named face's, and the interface energy is the mean of that face's and the opposite one's. The interface energy is against the bulk semiconductor and the strained contact, whose strain energy is the learned potential's, at the chemical potentials given, which are in the middle of any range that is left free, and against the pure element for any added atoms. That with no reservoir has each cell at the potentials that favour it least, of those that the two crystals allow. A relaxation has settled once its forces are under 0.12 eV/Å and the next step promises under 0.03 eV, or once they are under 0.35 eV/Å and two steps have gained under 0.03 eV.", "check_against_measurements": {"summary": "This method failed its comparison with measurements on such contacts. Against 8 published barriers of cleanly laid or reacted contacts on bare 6H-SiC, it was 0.39 eV off (root mean square), and 0.18 eV too high on average. Seven more, on oxygen-covered 3C-SiC, were 0.71 eV too low. Over all 15, the difference between two contacts was 0.51 eV off, which is worse than the 0.41 eV of predicting none, and had the right sign in only 12 of 23 pairs that differ by 0.2 eV or more. Most compounds, and interface energies, are unchecked. The calculated gaps are 0.11 to 0.14 eV under the measured ones in Hara's thesis (Kyoto University). So these values are this method's, and aren't known to be a real contact's.", "properties": {}}, "notes": ["with one cell, the barrier is that of the arrangement found, and another search could give a different one", "on this polar face the barrier is rough, as the potential's slope in the semiconductor's middle is followed in a straight line to the face", "every interface is clean and at 0 K; the search lets the outer 3 to 4 Å of each crystal mix, which for a reactive metal can take up most or all of the contact, as that may be only 11 Å thick", "the search is short and can miss the lowest arrangement, and the barriers have no image lowering or band bending", "the k-mesh is shifted to leave out the zone's centre, so states at a band's very edge aren't sampled; a negative barrier means that the Fermi level lies in the band, and its size is rough", "VASP supplied the band edges' small steps from the k-mesh to the true extrema, and the spin–orbit shift", "the search could add or remove outer atoms, so the element that meets the contact needn't be the one that usually ends this face"], "electron_barrier_eV": 1.02, "hole_barrier_eV": 1.89, "hse06_band_gap_eV": 2.91, "interface_energy_J_per_m2": 1.39, "interface_energy_with_no_reservoir_J_per_m2": 1.41, "values_are": "means over the cells", "cells_without_a_result": 0, "barrier_standard_error_eV": 0.27, "barrier_standard_error_is": "from the 0.27 eV by which such a contact's cells usually scatter", "chemical_potentials_against_the_elements_eV": {"Si": -0.36, "C": -0.36, "Hf": -0.41, "Ga": -0.68}, "cells": [{"contact_face": "(0001)", "contact_strains_percent": [2.3, 2.3], "area_angstrom2": 57.4, "formula": "C63Ga17Hf28Si63", "electron_barrier_eV": 1.02, "hole_barrier_eV": 1.89, "interface_energy_J_per_m2": 1.39, "rough_electron_barrier_at_the_opposite_face_eV": 0.7, "k_mesh": [4, 4, 1], "largest_force_eV_per_angstrom": 0.06, "relaxation_settled": true, "thickest_mixed_layer_angstrom": 0.0, "contact_atoms": 45, "contact_atoms_over_3.6_angstrom_from_the_semiconductors": 31, "structure_from_the_learned_potential": {"lattice_angstrom": [[6.153, 5.329, 0.0], [-7.692, 2.664, 0.0], [-1.655, -0.93, 37.998]], "species": ["Hf", "Hf", "Hf", "Ga", "Ga", "Ga", "Hf", "Hf", "Ga", "Ga", "Ga", "Hf", "Hf", "Hf", "Si", "Si", "Si", "Si", "Si", "Si", "Si", "C", "C", "C", "C", "C", "C", "C", "Si", "Si", "Si", "Si", "Si", "Si", "Si", "C", "C", "C", "C", "C", "C", "C", "Si", "Si", "Si", "Si", "Si", "Si", "Si", "C", "C", "C", "C", "C", "C", "C", "Si", "Si", "Si", "Si", "Si", "Si", "Si", "C", "C", "C", "C", "C", "C", "C", "Si", "Si", "Si", "Si", "Si", "Si", "Si", "C", "C", "C", "C", "C", "C", "C", "Si", "Si", "Si", "Si", "Si", "Si", "Si", "C", "C", "C", "C", "C", "C", "C", "Si", "Si", "Si", "Si", "Si", "Si", "Si", "C", "C", "C", "C", "C", "C", "C", "Si", "Si", "Si", "Si", "Si", "Si", "Si", "C", "C", "C", "C", "C", "C", "C", "Si", "Si", "Si", "Si", "Si", "Si", "Si", "C", "C", "C", "C", "C", "C", "C", "Hf", "Hf", "Hf", "Hf", "Hf", "Ga", "Ga", "Ga", "Ga", "Ga", "Hf", "Hf", "Hf", "Hf", "Hf", "Ga", "Ga", "Ga", "Hf", "Hf", "Hf", "Hf", "Hf", "Ga", "Ga", "Ga", "Hf", "Hf", "Hf", "Hf", "Hf"], "cartesian_positions_angstrom": [[-4.229, 2.527, -15.178], [-3.117, 5.744, -15.178], [1.236, 2.433, -15.176], [-1.556, 3.397, -15.121], [-0.889, 7.681, -15.122], [2.487, 4.958, -15.123], [0.007, 5.344, -13.542], [-1.524, 0.9, -13.434], [2.105, 6.643, -12.626], [0.095, 2.881, -12.621], [-2.164, 6.504, -12.613], [-2.864, 3.741, -12.539], [-6.096, 3.293, -12.537], [2.831, 3.65, -12.538], [-4.614, 4.444, -10.438], [1.464, 4.468, -10.377], [0.012, 7.026, -10.38], [-3.069, 1.757, -10.373], [-0.022, 1.778, -10.375], [-1.48, 4.493, -10.371], [4.627, 4.46, -10.368], [-6.149, 3.523, -9.843], [3.048, 3.567, -9.838], [-3.053, 3.572, -9.838], [-1.539, 0.891, -9.74], [1.544, 6.212, -9.697], [-0.008, 3.55, -9.698], [-1.537, 6.229, -9.693], [-6.152, 3.54, -7.905], [3.064, 3.561, -7.902], [-3.065, 3.562, -7.903], [-1.538, 0.891, -7.85], [1.542, 6.216, -7.834], [-0.003, 3.553, -7.834], [-1.537, 6.223, -7.832], [1.545, 2.653, -7.273], [-4.607, 2.678, -7.272], [-3.091, 5.332, -7.271], [3.082, 5.321, -7.247], [-1.549, 2.668, -7.246], [0.007, 0.011, -7.246], [0.001, 5.33, -7.226], [-4.612, 2.672, -5.358], [-3.082, 5.329, -5.358], [-1.543, 2.667, -5.345], [0.001, 5.329, -5.337], [0.006, 0.005, -5.345], [1.544, 2.66, -5.358], [3.08, 5.324, -5.345], [-6.149, 3.553, -4.724], [3.076, 3.55, -4.724], [-3.078, 3.556, -4.724], [-1.542, 6.218, -4.725], [-1.538, 0.888, -4.723], [0.003, 3.548, -4.725], [1.542, 6.222, -4.725], [-6.153, 3.553, -2.831], [3.077, 3.553, -2.831], [-3.077, 3.553, -2.831], [-1.538, 6.217, -2.831], [-1.538, 0.888, -2.831], [0.0, 3.553, -2.831], [1.538, 6.217, -2.831], [0.0, 1.776, -2.204], [1.538, 4.441, -2.204], [-4.615, 4.441, -2.204], [4.615, 4.441, -2.204], [-3.077, 1.776, -2.204], [-1.538, 4.441, -2.204], [0.0, 7.105, -2.204], [0.0, 1.776, -0.317], [1.538, 4.441, -0.317], [-4.615, 4.441, -0.317], [4.615, 4.441, -0.317], [-3.077, 1.776, -0.317], [-1.538, 4.441, -0.317], [0.0, 7.105, -0.317], [-4.615, 2.664, 0.307], [-3.077, 5.329, 0.307], [-1.538, 2.664, 0.307], [0.0, 5.329, 0.307], [0.0, 0.0, 0.307], [1.538, 2.664, 0.307], [3.077, 5.329, 0.307], [-4.615, 2.664, 2.2], [-3.077, 5.329, 2.2], [-1.538, 2.664, 2.2], [0.0, 5.329, 2.2], [0.0, 0.0, 2.2], [1.538, 2.664, 2.2], [3.077, 5.329, 2.2], [0.0, 1.776, 2.831], [1.538, 4.441, 2.831], [-4.615, 4.441, 2.831], [4.615, 4.441, 2.831], [-3.077, 1.776, 2.831], [-1.538, 4.441, 2.831], [0.0, 7.105, 2.831], [-0.001, 1.77, 4.716], [1.539, 4.44, 4.716], [-4.615, 4.442, 4.717], [4.613, 4.441, 4.718], [-3.076, 1.776, 4.72], [-1.541, 4.437, 4.712], [0.003, 7.102, 4.715], [-6.149, 3.549, 5.348], [3.074, 3.553, 5.353], [-3.08, 3.553, 5.353], [-1.538, 6.213, 5.338], [-1.539, 0.887, 5.358], [-0.001, 3.546, 5.336], [1.541, 6.217, 5.354], [-0.01, 3.543, 7.208], [-1.537, 6.206, 7.212], [-6.147, 3.541, 7.227], [-3.078, 3.564, 7.236], [1.545, 6.209, 7.236], [3.073, 3.558, 7.238], [-1.541, 0.889, 7.246], [0.002, 5.309, 7.827], [-1.523, 7.976, 7.838], [1.523, 2.653, 7.847], [-1.544, 2.68, 7.858], [-3.079, 5.344, 7.86], [3.074, 5.325, 7.877], [-4.61, 2.662, 7.88], [-0.017, 5.278, 9.704], [-1.551, 7.954, 9.718], [1.511, 2.658, 9.724], [-3.041, 5.39, 9.758], [-1.592, 2.704, 9.76], [-4.571, 2.634, 9.776], [3.121, 5.348, 9.782], [-1.489, 0.92, 10.305], [3.046, 3.542, 10.387], [1.51, 6.172, 10.389], [-1.484, 6.182, 10.412], [-3.079, 3.638, 10.429], [-6.154, 3.539, 10.432], [-0.023, 3.54, 10.46], [-4.611, 4.481, 11.989], [-0.154, 1.676, 12.02], [-0.045, 7.068, 12.033], [1.571, 4.484, 12.107], [-1.556, 4.386, 12.486], [-3.254, 1.59, 12.742], [4.352, 4.761, 12.779], [0.395, 5.617, 14.399], [-3.746, 5.567, 14.464], [-1.548, 2.032, 14.576], [1.1, 2.732, 14.578], [-1.466, 7.632, 14.729], [-4.508, 2.938, 14.707], [2.942, 5.29, 15.611], [-1.643, 4.468, 15.87], [0.849, 4.016, 17.248], [-2.54, 6.794, 17.286], [-3.223, 2.467, 17.262], [-4.741, 4.846, 17.256], [-0.444, 1.536, 17.279], [0.28, 6.88, 17.267], [-1.638, 4.414, 18.677], [2.97, 5.311, 18.624], [-1.59, 1.903, 20.062], [0.512, 5.718, 20.059], [-3.844, 5.634, 20.053], [-4.383, 2.88, 20.071], [1.062, 2.813, 20.064], [-1.601, 7.566, 20.077], [2.974, 5.307, 21.513], [-1.644, 4.416, 21.501]]}, "structure_relaxed_in_r2scan": {"lattice_angstrom": [[6.153, 5.329, 0.0], [-7.692, 2.664, 0.0], [-1.668, -0.936, 38.041]], "species": ["Hf", "Hf", "Hf", "Ga", "Ga", "Ga", "Hf", "Hf", "Ga", "Ga", "Ga", "Hf", "Hf", "Hf", "Si", "Si", "Si", "Si", "Si", "Si", "Si", "C", "C", "C", "C", "C", "C", "C", "Si", "Si", "Si", "Si", "Si", "Si", "Si", "C", "C", "C", "C", "C", "C", "C", "Si", "Si", "Si", "Si", "Si", "Si", "Si", "C", "C", "C", "C", "C", "C", "C", "Si", "Si", "Si", "Si", "Si", "Si", "Si", "C", "C", "C", "C", "C", "C", "C", "Si", "Si", "Si", "Si", "Si", "Si", "Si", "C", "C", "C", "C", "C", "C", "C", "Si", "Si", "Si", "Si", "Si", "Si", "Si", "C", "C", "C", "C", "C", "C", "C", "Si", "Si", "Si", "Si", "Si", "Si", "Si", "C", "C", "C", "C", "C", "C", "C", "Si", "Si", "Si", "Si", "Si", "Si", "Si", "C", "C", "C", "C", "C", "C", "C", "Si", "Si", "Si", "Si", "Si", "Si", "Si", "C", "C", "C", "C", "C", "C", "C", "Hf", "Hf", "Hf", "Hf", "Hf", "Ga", "Ga", "Ga", "Ga", "Ga", "Hf", "Hf", "Hf", "Hf", "Hf", "Ga", "Ga", "Ga", "Hf", "Hf", "Hf", "Hf", "Hf", "Ga", "Ga", "Ga", "Hf", "Hf", "Hf", "Hf", "Hf"], "cartesian_positions_angstrom": [[-4.224, 2.504, -15.2], [-3.104, 5.751, -15.191], [1.202, 2.435, -15.188], [-1.559, 3.407, -15.142], [-0.876, 7.667, -15.141], [2.469, 4.939, -15.128], [0.002, 5.342, -13.524], [-1.515, 0.912, -13.598], [2.147, 6.672, -12.635], [0.102, 2.835, -12.616], [-2.204, 6.54, -12.623], [-2.836, 3.755, -12.527], [-6.091, 3.271, -12.538], [2.818, 3.651, -12.525], [-4.614, 4.441, -10.484], [1.452, 4.477, -10.387], [0.011, 7.009, -10.393], [-3.093, 1.747, -10.388], [-0.022, 1.804, -10.387], [-1.457, 4.504, -10.384], [4.649, 4.442, -10.383], [-6.158, 3.52, -9.847], [3.053, 3.57, -9.842], [-3.045, 3.566, -9.843], [-1.54, 0.888, -9.761], [1.538, 6.208, -9.682], [-0.006, 3.557, -9.678], [-1.53, 6.224, -9.675], [-6.152, 3.535, -7.91], [3.064, 3.56, -7.908], [-3.061, 3.562, -7.909], [-1.538, 0.888, -7.87], [1.539, 6.213, -7.83], [-0.002, 3.553, -7.828], [-1.535, 6.22, -7.827], [1.546, 2.649, -7.267], [-4.605, 2.678, -7.267], [-3.092, 5.33, -7.265], [3.083, 5.322, -7.243], [-1.547, 2.662, -7.242], [0.003, 0.01, -7.242], [0.0, 5.329, -7.209], [-4.613, 2.672, -5.359], [-3.084, 5.326, -5.358], [-1.546, 2.665, -5.349], [0.0, 5.328, -5.334], [0.004, 0.007, -5.349], [1.544, 2.659, -5.359], [3.08, 5.322, -5.35], [-6.15, 3.553, -4.72], [3.076, 3.55, -4.72], [-3.079, 3.555, -4.72], [-1.543, 6.219, -4.721], [-1.538, 0.888, -4.72], [0.002, 3.547, -4.721], [1.542, 6.221, -4.721], [-6.153, 3.553, -2.831], [3.077, 3.553, -2.831], [-3.077, 3.553, -2.831], [-1.538, 6.217, -2.831], [-1.538, 0.888, -2.831], [0.0, 3.553, -2.831], [1.538, 6.217, -2.831], [0.0, 1.776, -2.204], [1.538, 4.441, -2.204], [-4.615, 4.441, -2.204], [4.615, 4.441, -2.204], [-3.077, 1.776, -2.204], [-1.538, 4.441, -2.204], [0.0, 7.105, -2.204], [0.0, 1.776, -0.317], [1.538, 4.441, -0.317], [-4.615, 4.441, -0.317], [4.615, 4.441, -0.317], [-3.077, 1.776, -0.317], [-1.538, 4.441, -0.317], [0.0, 7.105, -0.317], [-4.615, 2.664, 0.307], [-3.077, 5.329, 0.307], [-1.538, 2.664, 0.307], [0.0, 5.329, 0.307], [0.0, 0.0, 0.307], [1.538, 2.664, 0.307], [3.077, 5.329, 0.307], [-4.615, 2.664, 2.2], [-3.077, 5.329, 2.2], [-1.538, 2.664, 2.2], [0.0, 5.329, 2.2], [0.0, 0.0, 2.2], [1.538, 2.664, 2.2], [3.077, 5.329, 2.2], [0.0, 1.776, 2.831], [1.538, 4.441, 2.831], [-4.615, 4.441, 2.831], [4.615, 4.441, 2.831], [-3.077, 1.776, 2.831], [-1.538, 4.441, 2.831], [0.0, 7.105, 2.831], [0.001, 1.772, 4.719], [1.537, 4.442, 4.719], [-4.615, 4.444, 4.72], [4.613, 4.442, 4.722], [-3.073, 1.778, 4.724], [-1.539, 4.441, 4.716], [0.003, 7.103, 4.718], [-6.148, 3.55, 5.344], [3.071, 3.555, 5.35], [-3.079, 3.557, 5.348], [-1.537, 6.216, 5.336], [-1.536, 0.888, 5.357], [-0.001, 3.548, 5.334], [1.543, 6.22, 5.349], [-0.006, 3.549, 7.215], [-1.532, 6.211, 7.218], [-6.146, 3.545, 7.232], [-3.076, 3.569, 7.24], [1.545, 6.212, 7.242], [3.074, 3.56, 7.244], [-1.538, 0.892, 7.256], [0.004, 5.313, 7.834], [-1.516, 7.979, 7.839], [1.523, 2.654, 7.854], [-1.54, 2.686, 7.852], [-3.076, 5.352, 7.856], [3.075, 5.328, 7.878], [-4.61, 2.666, 7.875], [-0.016, 5.294, 9.721], [-1.556, 7.957, 9.724], [1.51, 2.665, 9.742], [-3.052, 5.377, 9.758], [-1.582, 2.694, 9.754], [-4.58, 2.643, 9.773], [3.108, 5.345, 9.79], [-1.493, 0.915, 10.294], [3.043, 3.54, 10.388], [1.512, 6.188, 10.392], [-1.493, 6.189, 10.41], [-3.083, 3.625, 10.4], [-6.154, 3.538, 10.442], [-0.022, 3.548, 10.453], [-4.623, 4.5, 12.023], [-0.16, 1.699, 12.057], [-0.032, 7.057, 12.072], [1.563, 4.494, 12.158], [-1.541, 4.376, 12.45], [-3.138, 1.772, 12.61], [4.323, 4.828, 12.854], [0.372, 5.619, 14.432], [-3.771, 5.552, 14.444], [-1.543, 1.983, 14.613], [1.069, 2.75, 14.609], [-1.496, 7.616, 14.759], [-4.499, 2.86, 14.676], [2.928, 5.277, 15.64], [-1.673, 4.455, 15.866], [0.825, 3.981, 17.28], [-2.54, 6.775, 17.322], [-3.247, 2.455, 17.263], [-4.728, 4.839, 17.283], [-0.454, 1.51, 17.343], [0.272, 6.818, 17.295], [-1.664, 4.378, 18.713], [2.971, 5.314, 18.66], [-1.59, 1.892, 20.113], [0.489, 5.729, 20.093], [-3.869, 5.61, 20.088], [-4.388, 2.865, 20.079], [1.044, 2.825, 20.081], [-1.639, 7.543, 20.088], [2.962, 5.286, 21.501], [-1.666, 4.406, 21.527]]}}], "run_times": ["structure search with the learned potential PET-MAD (171 atoms): 617 s on 16 vCPUs (AMD EPYC).", "r²SCAN relaxation in our DFT code (171 atoms): 289 s on 16 vCPUs (AMD EPYC).", "r²SCAN single point in our DFT code (171 atoms): 1,625 s on 16 vCPUs (Intel Xeon)."]}